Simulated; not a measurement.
{"formula": "CrRu3", "space_group": "Pmm2", "property": "relaxed structure and formation energy", "method": {"name": "r²SCAN", "program": "dft", "known_error": "On magnetic metals in our tests, it missed measured formation enthalpies by 0.08 eV per atom and volumes by 2% on average. Its competing phases and elements may have used any of our builds. Put on one zero, their energies agreed within 0.13 meV per atom in nine of ten, but about one magnetic run in fifty ended in another state."}, "notes": ["A learned potential took the relaxation's first steps, and DFT finished it. No distortion of lower symmetry was looked for, except any that an order of spins or orbitals brings, so the crystal may be unstable against one.", "The hull is built from a list of measured and predicted phases of these elements, in the same method. Most of those were relaxed by a learned potential and then loosely by DFT, which in a few left the potential's cell as it was.", "In our tests the cohesive energies of 22 transition metals missed by 0.4 eV per atom on average, and a compound carries its elements' errors in proportion.", "The states at the Fermi level are averaged over about 0.1 eV.", "A label such as Ru1 counts that element's sites, in the structure's order.", "The formation energy is relative to antiferromagnetic bcc Cr and hcp Ru.", "r²SCAN puts the magnetic metals Cr, Fe and Co too low in energy beside many of their compounds, so one that has been made can seem unstable, most of all where that element is among its competing phases. In our tests, the formation energies of CoSb, Co₂P, Zr₂Co, HfCo₂, FeGe, FeSi and Cr₃Si lay about 0.1 to 0.2 eV per atom above measured ones, but those of Pt's alloys with Cr or Fe (CrPt₃, FePt, FePt₃ and Fe₃Pt) lay about as far below.", "r²SCAN can give a metal moments that are too large, or that the real one lacks, and can choose the wrong order."], "structure": {"cell": {"a": 2.71, "b": 4.258, "c": 4.625}, "sites": [["Cr", "1a", 0, 0, 0], ["Ru", "1b", 0, 0.5, 0.3343], ["Ru", "1c", 0.5, 0, 0.4985], ["Ru", "1d", 0.5, 0.5, 0.8483]], "relaxed_in": "r²SCAN", "before_relaxation": {"source": "a calculated one from the Alexandria database", "space_group": "Pmm2", "cell": {"a": 2.711, "b": 4.261, "c": 4.646}, "sites": [["Cr", "1a", 0, 0, 0], ["Ru", "1b", 0, 0.5, 0.3265], ["Ru", "1c", 0.5, 0, 0.4934], ["Ru", "1d", 0.5, 0.5, 0.84]]}}, "values": {"formation_energy_eV_per_atom": 0.047, "energy_above_hull_meV_per_atom": 47, "cohesive_energy_eV_per_atom": 5.55, "band_gap_eV": 0.0, "states_at_fermi_level_per_eV_per_atom": 0.89, "unenhanced_sommerfeld_coefficient_mJ_per_K2_per_mol_of_atoms": 2.1, "density_g_per_cm3": 11.05, "volume_Å3_per_atom": 13.34, "magnetic_order": "antiferromagnetic", "kind_of_order_is_decided_in_this_method": true, "net_moment_μB_per_formula_unit": 0.0, "dimensions_of_bonding": 3, "is_polar": true, "nearest_neighbours_Å": {"Cr–Ru": 2.62, "Ru–Ru": 2.62}, "neighbours": {"Cr": "10 Ru at 2.62 to 2.69 Å and 2 Cr at 2.71 Å [anticuboctahedron]", "Ru1": "10 Ru at 2.62 to 2.74 Å and 2 Cr at 2.63 Å [anticuboctahedron]", "Ru2": "8 Ru (4 at 2.64, 2 at 2.67 and 2 at 2.71 Å) and 4 Cr (2 at 2.67 and 2 at 2.69 Å) [anticuboctahedron]", "Ru3": "4 Cr at 2.62 Å and 8 Ru at 2.62 to 2.74 Å [anticuboctahedron]"}, "lowest_mixture_of_other_formulas": [{"formula": "Ru", "share_of_atoms": 0.75}, {"formula": "Cr", "share_of_atoms": 0.25}], "energy_above_that_mixture_meV_per_atom": 47}, "notes_on_the_results": {"notes": ["Another structure of this formula, one built by analogy with a form of MnRu₃, in space group P6_3/mmc, lies 6 meV per atom below the crystal. That structure has a formation energy of 0.042 eV per atom and 13.4 Å³ per atom, and is listed with 8 atoms in its primitive cell. On its own mesh of k-points, that structure's gap is zero in r²SCAN."]}, "run_times": {"relaxation_and_ground_state": ["The learned potential PET-OMat, first guess at the structure, which DFT may not use (4 atoms): 7 s on 4 vCPUs (AMD EPYC).", "r²SCAN single point, 2 runs (4 atoms, spin-polarised): 23 s (168 k-points) and 49 s (600 k-points, light settings) on 4 vCPUs (Intel Xeon).", "r²SCAN relaxation, 5 runs (spin-polarised): from 20 s (8 atoms, 360 k-points, 6 steps) to 58 s (8 atoms, 864 k-points, 4 steps) on 16 vCPUs (Intel Xeon), summing to 2.9 min.", "r²SCAN single point, 13 runs (light settings): from 8 s (4 atoms, 600 k-points) to 45 s (8 atoms, 300 k-points, spin-polarised) on 4 vCPUs (Intel Xeon), summing to 5.1 min.", "r²SCAN single point, 2 runs (spin-polarised): 9 s (16 atoms, 180 k-points, light settings) and 68 s (8 atoms, 864 k-points) on 16 vCPUs.", "r²SCAN single point with band energies (8 atoms, 864 k-points, bands at 367 k-points, spin-polarised): 37 s on 16 vCPUs (Intel Xeon).", "Together these used 1.7 vCPU-hours."]}}